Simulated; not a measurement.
{"formula": "KSrInCl6", "space_group": "P-31c", "property": "effective masses", "method": {"name": "r²SCAN+rVV10 without spin–orbit coupling or phonons, as the bare bands' conductivity masses, averaged over each edge's carriers at 300 K", "program": "The DFT code and BoltzTraP2 26.3.1", "known_error": "We have no test on bands as narrow as its holes', whose masses depend strongly on the functional, and whose real carriers often hop as small polarons, while in our tests the electrons' masses of 12 semiconductors were 8% off HSE06's."}, "notes": ["A carrier's mass is the harmonic mean over directions.", "The distance to the next band is the least at one k-point, among the states within 0.1 eV of the edge.", "Coordinates of k are in the reciprocal axes of the conventional cell.", "The remaining notes are on the crystal's structure and ground state.", "The gap of a halide in r²SCAN+rVV10 is typically 25 to 35% too narrow, by our tests."], "values": {"electron_mass_mₑ": 1.0, "electron_masses_by_direction_mₑ": {"in the ab plane": 0.98, "along c": 1.2}, "electron_density_of_states_mass_mₑ": 0.94, "effective_density_of_conduction_states_at_300_K_per_cm3": 2.3e+19, "conduction_bottom_at": "Γ", "distance_to_the_next_conduction_band_eV": 0.14, "hole_mass_mₑ": 8.2, "hole_masses_by_direction_mₑ": {"in the ab plane": 21, "along c": 3.7}, "hole_density_of_states_mass_mₑ": 23, "effective_density_of_valence_states_at_300_K_per_cm3": 2.7e+21, "valence_top_at": "near k = (0.48, −0.24, 0.33)", "distance_to_the_next_valence_band_eV": 0.0}, "structure": {"cell": {"a": 7.131, "c": 12.494}, "sites": [["K", "2b", 0, 0, 0], ["Sr", "2c", "1/3", "2/3", 0.25], ["In", "2d", "2/3", "1/3", 0.25], ["Cl", "12i", 0.0381, 0.3837, 0.6325]], "relaxed_in": "r²SCAN+rVV10", "starting_structure": "a calculated one from the Alexandria database"}, "ground_state": {"method": "r²SCAN+rVV10", "program": "dft", "energy_above_hull_meV_per_atom": 38, "magnetic_order": "none"}, "notes_on_the_results": {"notes": ["The valence band comes within 0.02 eV of its top at Γ too."]}, "run_times": {"this_property": ["r²SCAN+rVV10 single point with band energies, 5 runs (18 atoms, 32 k-points): from 11 s (bands at 24 k-points) to 23 s (bands at 133 k-points) on 16 vCPUs, summing to 81 s.", "r²SCAN+rVV10 single point with band energies (18 atoms, 32 k-points, bands at 1 k-point): 14 s on 4 vCPUs (Intel Xeon).", "BoltzTraP2, band interpolation and Boltzmann transport (18 atoms, 14 bands, 345 irreducible k-points): 5 s on 4 vCPUs (AMD EPYC).", "Together these used 23 vCPU-minutes."]}}